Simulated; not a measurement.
{"formula": "Cu2TcI6", "space_group": "R-3", "property": "refractive index and optical absorption", "method": {"name": "r²SCAN+rVV10 by independent particles, moved to HSE06's gap, without excitons, local fields, phonons or spin–orbit coupling", "program": "dft", "known_error": "In our test on PbTe, whose gap spin–orbit coupling nearly closes, this method falsely made it a solar cell of 28% efficiency."}, "notes": ["The shift exceeds the gap that it corrects, so the strength of the absorption near the edge is uncertain. Where that absorption is strong, the index is uncertain too, even at long wavelengths. In a magnet one shift for all transitions is crude, and those within an ion's own shell, which colour many such crystals, are missing. Its magnetic order, with its orbitals, has less symmetry than the given structure, and so adds to any difference between polarisations. Domains, or warmth, would average that part out. Local fields would lower the index and the absorption most for light polarised perpendicular to its layers. In our tests on four layered semiconductors, that index less the one within the layers was 0.2 to 0.6 too high, so a large birefringence may be half the real one, and a small one many times too small or of the wrong sign. If p, d or f levels of I form a band edge, spin–orbit coupling mixes them, which can brighten a weak or forbidden transition, though not one that parity forbids, and can shrink the spread between polarisations.", "Spin–orbit coupling, which is left out, may change the gap and this spectrum.", "The onsets share the error of HSE06's gap. In our one test on a magnet of a 4d or 5d metal HSE06's gap was about 2 eV wider than the measured one, and in 44 magnetic insulators of 3d metals it missed by 0.7 eV on average.", "The remaining notes are on the crystal's structure and ground state.", "r²SCAN binds monovalent Cu in halides too weakly against divalent Cu and the metal, by 0.3 to 0.5 eV for each Cu atom in our tests against measurement. So it makes the real CuCl, CuBr and CuI unstable, and halides with less Cu too stable.", "The ground state's band edges weren't searched for again with spin–orbit coupling, so its gap with that may be too wide. The ground state's two gaps alone don't show whether spin–orbit coupling has inverted the bands.", "Without a U, the gap in r²SCAN+rVV10 of a compound with moments on an open d shell can be several times too narrow.", "With spin–orbit coupling a gap in r²SCAN+rVV10 is usually too narrow, unless the bands are inverted, so it needn't be nearer the real one than the gap without.", "r²SCAN+rVV10 can choose the wrong magnetic order, or give one to a crystal that really has none."], "caution": "Some of these results are doubtful; see the notes after them.", "structure": {"cell": {"a": 7.046, "c": 19.905}, "sites": [["Cu", "6c", 0, 0, 0.2615], ["Tc", "3a", 0, 0, 0], ["I", "18f", 0.0161, 0.3224, 0.081]], "relaxed_in": "r²SCAN+rVV10", "starting_structure": "a calculated one, made by putting other elements into a structure from the Materials Project or the Crystallography Open Database and relaxing it with the learned potential PET-OMat"}, "values": {"refractive_index_at_long_wavelengths": 2.96, "electronic_permittivity": 8.75, "refractive_index_at_589_nm": 2.71, "refractive_index_at_589_nm_by_polarisation": {"across c": 2.66, "along c": 2.82}, "birefringence_at_long_wavelengths": 0.42, "birefringence_at_589_nm": 0.475, "abbe_number": null, "onset_of_direct_absorption_at_1_per_μm_eV": 1.25, "onset_above_band_gap_eV": 0.1, "onset_of_direct_absorption_at_10_per_μm_eV": 1.42, "direct_absorption_at_589_nm_per_μm": 24, "efficiency_of_an_ideal_solar_cell_0.5_μm_thick_by_direct_absorption_percent": 29.8}, "ground_state": {"method": "r²SCAN+rVV10", "program": "dft", "energy_above_hull_meV_per_atom": 27, "magnetic_order": "antiferromagnetic"}, "notes_on_the_results": {"notes": ["Spin–orbit coupling takes much of r²SCAN+rVV10's gap, so this spectrum, which lacks it, may be far from the real one.", "Every transition is moved up by 0.73 eV, which makes the least direct gap 1.23 eV, as in HSE06. The band gap in HSE06 is 1.15 eV, and without phonons nothing is absorbed between the two.", "The transition across r²SCAN+rVV10's least direct gap is weak: its Kane energy 2|p|²/m is 0.23 eV, as a mean over polarisations (0.34 across c and 0.01 along c). That is summed over the 2 transitions within about 0.03 eV of the lowest. The first transition at that point whose mean Kane energy is 1 eV or more lies 1.67 eV higher.", "Some polarisation reaches 1 per μm at 1.23 eV, and at 1.42 eV all of them do, a spread of 0.18 eV. By axis, it is first reached at 1.24 eV across c and 1.41 eV along c.", "Up to 8 eV, the mean ε₂, smoothed by 0.1 eV, has peaks of 8.5 at 1.7 eV, 6.7 at 3.1 eV and 5.6 at 5.8 eV.", "Light of 589 nm lies above the direct gap, so the index there is the real part of a complex one, which we haven't tested and which can change fast with the wavelength. The mean index doesn't rise from 656 nm to 486, where it is 2.84 and 2.44, so it has no Abbe number.", "Sunlight (AM1.5G) offers 42.2 mA/cm² above the band gap of 1.15 eV, of which a film 500 nm thick on a mirror, with no reflection at its front, absorbs 37.7 by direct transitions. With only the radiative loss of a perfect absorber with that gap, a film's efficiency would be 29.8%. That is as uncertain as the absorption near the edge.", "The order of its spins splits polarisations that the given structure makes alike, so the spread of the onsets is unsure, and the birefringence may owe something to that order.", "The remaining notes are on the crystal's structure and ground state.", "In its magnetic order, a distortion shifts atoms by up to 0.01 Å, which is averaged out in the structure that is given."]}, "run_times": {"this_property": ["HSE06 single point with band energies (18 atoms, 18 k-points, bands at 9 k-points, spin-polarised): 2.2 min on 32 vCPUs (Intel Xeon).", "r²SCAN+rVV10 single point with independent-particle optics (18 atoms, 100 k-points, 264 bands, k·p interpolation between the k-points, spin-polarised): 1.9 min on 16 vCPUs (AMD EPYC).", "r²SCAN+rVV10 single point with independent-particle optics (18 atoms, 100 k-points, 1 k-point for the optics, 40 empty bands, spin-polarised): 2.6 min on 16 vCPUs (Intel Xeon).", "Together these used 2.4 vCPU-hours."]}}